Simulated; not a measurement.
{"formula": "In2PuO6", "space_group": "P4_2/mnm", "property": "refractive index and optical absorption", "method": {"name": "r²SCAN by independent particles, moved to HSE06's gap, without excitons, local fields, phonons or spin–orbit coupling", "program": "dft", "known_error": "We have no test on magnets, and in our tests on 54 other crystals with direct gaps over 1.2 eV, it missed the refractive index measured below the gap by 3% on average."}, "notes": ["Spin–orbit coupling, which is left out, splits a partly filled f shell, and may change the gap and this spectrum markedly.", "The onsets share the error of HSE06's gap. We have no test on such magnets, and in our tests on four magnetic dioxides of actinides HSE06 missed the measured gap by 0.3 eV on average.", "Coordinates of k are in the reciprocal axes of the conventional cell.", "The remaining notes are on the crystal's structure and ground state.", "A partly filled 5f shell has several states in r²SCAN, and a calculation can end in one that is up to 0.1 eV per atom above the lowest, with another gap and another ranking of the magnetic orders.", "r²SCAN puts the filled 5f levels of plutonium too high and the empty ones too low, so the real gap may be much wider than r²SCAN's, as it was by 1.5 to 2 eV in our tests of three dioxides.", "With spin–orbit coupling a gap in r²SCAN is usually too narrow, so it needn't be nearer the real one than the gap without.", "r²SCAN can choose the wrong magnetic order, or give one to a crystal that really has none."], "caution": "Some of these results are doubtful; see the notes after them.", "structure": {"cell": {"a": 4.954, "c": 9.839}, "sites": [["In", "4e", 0, 0, 0.3349], ["Pu", "2a", 0, 0, 0], ["O", "4f", 0.2988, 0.2988, 0], ["O", "8j", 0.3087, 0.3087, 0.3405]], "relaxed_in": "r²SCAN", "starting_structure": "a calculated one from the Alexandria database"}, "values": {"refractive_index_at_long_wavelengths": 2.21, "electronic_permittivity": 4.87, "refractive_index_at_589_nm": 2.34, "refractive_index_at_589_nm_by_polarisation": {"across c": 2.26, "along c": 2.48}, "birefringence_at_long_wavelengths": 0.166, "birefringence_at_589_nm": 0.213, "abbe_number": null, "onset_of_direct_absorption_at_1_per_μm_eV": 2.56, "onset_above_band_gap_eV": 0.08, "onset_of_direct_absorption_at_10_per_μm_eV": 3.56, "direct_absorption_at_589_nm_per_μm": 0, "efficiency_of_an_ideal_solar_cell_0.5_μm_thick_by_direct_absorption_percent": 11.0}, "ground_state": {"method": "r²SCAN", "program": "dft", "energy_above_hull_meV_per_atom": 77, "magnetic_order": "ferromagnetic"}, "notes_on_the_results": {"notes": ["Every transition is moved up by 1.54 eV, which makes the least direct gap 2.48 eV, as in HSE06. That is also its band gap.", "The transition across r²SCAN's least direct gap, at a point near k = (0.28, 0.28, 0), is forbidden or nearly so: its Kane energy 2|p|²/m is under 0.01 eV. No transition at that point up to 3.0 eV higher has a mean Kane energy of 1 eV.", "The polarisations' onsets lie close together: their spread, from where one reaches 1 per μm to where all do, is 0.01 eV.", "Up to 9 eV, the mean ε₂, smoothed by 0.1 eV, has 5 peaks, of which the lowest in energy and the most prominent are 0.75 at 2.7 eV, 2.9 at 3.8 eV, 5.9 at 5.8 eV and 5.1 at 6.9 eV.", "The mean index rises by 0.2408 from 656 to 486 nm, for an Abbe number of 5.6, which doesn't count, since the crystal absorbs at or near those wavelengths.", "Sunlight (AM1.5G) offers 6.5 mA/cm² above the band gap of 2.48 eV, of which a film 500 nm thick on a mirror, with no reflection at its front, absorbs 5.5. With only the radiative loss of a perfect absorber with that gap, a film's efficiency would be 11.0%. That is as uncertain as the absorption near the edge.", "The shift exceeds the gap that it corrects, so the strength of the absorption near the edge is uncertain. Where that absorption is strong, the index is uncertain too, even at long wavelengths. In a magnet one shift for all transitions is crude, and those within an ion's own shell, which colour many such crystals, are missing. With Pu, spin–orbit coupling could lower the edge by anything from almost nothing to about 1.2 eV, and no value from this spectrum is corrected for that. If p, d or f levels of Pu form a band edge, spin–orbit coupling mixes them, which can brighten a weak or forbidden transition, though not one that parity forbids. r²SCAN misplaces the f levels of Pu, so the transitions from or to them are unreliable.", "The remaining notes are on the crystal's structure and ground state.", "The ground state's moments on plutonium are the spins alone, without the orbital moments that spin–orbit coupling brings. The real moments on plutonium, and their order, may be quite different, or they may vanish."]}, "run_times": {"this_property": ["HSE06 single point with band energies, 2 runs (18 atoms, 75 k-points, bands at 7 k-points, spin-polarised): 17 to 18 min each on 16 vCPUs (Intel Xeon).", "PBEsol+U single point, 2 runs (18 atoms, 18 k-points, spin-polarised): 20 to 29 s each on 4 vCPUs (Intel Xeon).", "PBEsol+U search for the lowest filling of the orbitals (18 atoms, 18 k-points, spin-polarised, light settings): 4.6 min on 4 vCPUs (Intel Xeon).", "r²SCAN single point with independent-particle optics, 2 runs (18 atoms, 200 k-points, spin-polarised): 46 s (1 k-point for the optics, 48 empty bands) and 6.9 min (77 empty bands, k·p interpolation between the k-points) on 16 vCPUs (Intel Xeon).", "Together these used 12 vCPU-hours."]}}